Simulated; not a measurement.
{"formula": "Cu2O3", "space_group": "Cmmm", "property": "relaxed structure and formation energy", "method": {"name": "r²SCAN", "program": "dft", "known_error": "On oxides and halides in our tests, it missed measured formation enthalpies by 0.07 eV per atom and volumes by 1% on average. Its competing phases and elements may have used one too. Put on one zero, their energies agreed within 0.13 meV per atom in nine of ten, but about one magnetic run in fifty ended in another state."}, "notes": ["A learned potential took the relaxation's first steps, and DFT finished it. No distortion of lower symmetry was looked for, except any that an order of spins or orbitals brings, so the crystal may be unstable against one.", "The hull is built from a list of measured and predicted phases of these elements, in the same method. Most of those were relaxed by a learned potential and then loosely by DFT, which in a few left the potential's cell as it was.", "In our tests the cohesive energies of 22 transition metals missed by 0.4 eV per atom on average, and a compound carries its elements' errors in proportion.", "The states at the Fermi level are averaged over about 0.1 eV.", "A label such as Cu1 counts that element's sites, in the structure's order.", "The formation energy is relative to fcc Cu and O₂ molecules.", "Without a U, r²SCAN can turn an insulating oxide or halide with moments into a metal.", "r²SCAN can give a metal moments that are too large, or that the real one lacks, and can choose the wrong order."], "caution": "Some of these results are doubtful; see the notes after them.", "structure": {"cell": {"a": 7.301, "b": 9.438, "c": 2.867}, "sites": [["Cu", "2a", 0, 0, 0], ["Cu", "2b", 0.5, 0, 0], ["Cu", "4f", 0.25, 0.25, 0.5], ["O", "4j", 0, 0.1301, 0.5], ["O", "8p", 0.1804, 0.3686, 0]], "relaxed_in": "r²SCAN", "before_relaxation": {"source": "a calculated one from the Alexandria database", "space_group": "Cmmm", "cell": {"a": 7.559, "b": 9.486, "c": 2.893}, "sites": [["Cu", "2a", 0, 0, 0], ["Cu", "2b", 0.5, 0, 0], ["Cu", "4f", 0.25, 0.25, 0.5], ["O", "4j", 0, 0.1286, 0.5], ["O", "8p", 0.18, 0.3672, 0]]}}, "values": {"formation_energy_eV_per_atom": -0.547, "energy_above_hull_meV_per_atom": 79, "cohesive_energy_eV_per_atom": 3.81, "band_gap_eV": 0.0, "states_at_fermi_level_per_eV_per_atom": 0.22, "unenhanced_sommerfeld_coefficient_mJ_per_K2_per_mol_of_atoms": 0.51, "density_g_per_cm3": 5.89, "volume_Å3_per_atom": 9.88, "magnetic_order": "ferromagnetic", "kind_of_order_is_decided_in_this_method": false, "net_moment_μB_per_formula_unit": 1.41, "dimensions_of_bonding": 3, "is_polar": false, "nearest_neighbours_Å": {"Cu–O": 1.81}, "neighbours": {"Cu1": "8 O (4 at 1.89 and 4 at 2.64 Å) [CuO₄ square, angles 81 to 99°]", "Cu2": "4 O at 1.81 Å and 2 Cu at 2.87 Å [CuO₄ square, angles 87 to 93°]", "Cu3": "6 O (4 at 1.89 and 2 at 2.15 Å) [CuO₆ octahedron, uneven bonds, angles 81 to 99°]", "O1": "4 Cu (2 at 1.89 and 2 at 2.15 Å, the nearest two 99° apart)", "O2": "4 Cu (1 at 1.81, 2 at 1.89 and 1 at 2.64 Å)"}, "lowest_mixture_of_other_formulas": [{"formula": "Cu3O4", "space_group": "P2_1/c", "share_of_atoms": 0.933, "formation_energy_eV_per_atom": -0.668, "structure_is_by_analogy": true}, {"formula": "O2", "space_group": "C2/m", "share_of_atoms": 0.067, "formation_energy_eV_per_atom": -0.028, "structure_is_from": "the Materials Project"}], "energy_above_that_mixture_meV_per_atom": 79}, "notes_on_the_results": {"notes": ["Through its 8 O, Cu1 shares edges with 12 Cu. Through its 4 O, Cu2 shares edges with 2 Cu, and corners with 8 Cu (Cu–O–Cu 127°). Through its 6 O, Cu3 shares edges with 6 Cu, and corners with 6 Cu (Cu–O–Cu 116 to 127°).", "Another structure of this formula, one from the Materials Project in space group Fdd2, lies 6 meV per atom below the crystal. That structure has a formation energy of −0.552 eV per atom and 9.8 Å³ per atom, and is listed with 10 atoms in its primitive cell. On its own mesh of k-points, that structure's gap is 0.4 eV in r²SCAN (a full calculation, which looks between those k-points, may find it up to 1 eV narrower, or closed).", "The magnetic order is undecided, since the lowest states are too close to rank with confidence.", "Its electrons could fill whole bands, but these overlap the next by at least 1.24 eV."]}, "run_times": {"relaxation_and_ground_state": ["The learned potential PET-MAD, first guess at the structure, which DFT may not use (10 atoms): 19 s on 4 vCPUs (AMD EPYC).", "r²SCAN single point, 13 runs: from 7 s (10 atoms, 180 k-points, light settings) to 27 s (20 atoms, 96 k-points, spin-polarised, light settings) on 4 vCPUs (AMD EPYC), summing to 3.3 min.", "r²SCAN single point, 9 runs (spin-polarised): from 8 s (20 atoms, 96 k-points, light settings) to 53 s (20 atoms, 528 k-points) on 16 vCPUs (AMD EPYC), summing to 2.9 min.", "r²SCAN relaxation, 3 runs (spin-polarised): from 16 s (10 atoms, 360 k-points, 7 steps) to 48 s (20 atoms, 224 k-points, 5 steps) on 16 vCPUs (AMD EPYC), summing to 1.8 min.", "r²SCAN single point (20 atoms, 96 k-points, spin-polarised, light settings): 34 s on 4 vCPUs (AMD EPYC).", "r²SCAN single point with band energies (10 atoms, 1,056 k-points, bands at 372 k-points, spin-polarised): 19 s on 16 vCPUs (AMD EPYC).", "Together these used 97 vCPU-minutes."]}}